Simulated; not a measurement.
{"formula": "Ba6SrZr(BO3)6", "space_group": "R-3", "property": "point defect", "of": {"defect": "Be on B's site"}, "method": {"name": "HSE06 supercell at one k-point, with the atoms held where r²SCAN left them after a search in PBEsol, and corrected for its size", "program": "VASP 6.6.1, with our DFT code for the band gap and the permittivities, and pydefect 0.10.1 for the correction"}, "notes": ["Charges from +3 to −1 were calculated, in a supercell of 64 atoms whose images lie 9.9 Å apart. There, at one mean-value k-point, away from Γ, VASP relaxed 15 defect structures with PBEsol, and then, with r²SCAN, the best at each charge that the defect held. A relaxation stops, often at its first step in the second functional, once it is predicted to gain under 4 meV more in the first or 8 meV in the second, and that gain is counted. One that runs out of steps may have up to 50 meV left. The size correction (after Kumagai and Oba) uses a static permittivity of 11.6 to 12.1 by axis.", "This Be has no valence electron left to give once the defect's charge is −1, so at +1 the further holes are on the host's atoms. Only the nearest neighbours are listed, so longer bonds may be left out.", "The remaining notes are on the crystal's structure and ground state.", "The gap in r²SCAN is typically 20 to 30% too narrow, by our tests."], "caution": "Some of these results are doubtful; see the notes after them.", "values": {"host_band_gap_eV": 5.88, "stable_charges": [1, -1], "transition_levels": [{"charges": "+1/-1", "above_valence_band_eV": 1.39, "below_conduction_band_eV": 4.49}]}, "structure": {"cell": {"a": 12.982, "c": 9.627}, "sites": [["Ba", "18f", 0.0371, 0.4678, 0.3092], ["Sr", "3a", 0, 0, 0], ["Zr", "3b", 0, 0, 0.5], ["B", "18f", 0.0596, 0.1925, 0.2433], ["O", "18f", 0.0092, 0.2575, 0.1995], ["O", "18f", 0.0377, 0.8692, 0.1605], ["O", "18f", 0.0423, 0.1517, 0.3822]], "relaxed_in": "r²SCAN", "starting_structure": "a calculated one from the Materials Cloud three-dimensional crystals database, as copied in the data set Massive Atomic Diversity"}, "ground_state": {"method": "r²SCAN", "program": "our DFT code", "energy_above_hull_meV_per_atom": 0, "magnetic_order": "none"}, "notes_on_the_results": {"notes": ["VASP then ran HSE06 on three of the defect's structures and on the perfect cell, with the atoms held. Those are the states that were stable in r²SCAN or might become so, and the hybrid hasn't tested any other charge. The valence-band top is the perfect cell's highest level, moved by r²SCAN's step from its k-point to the true top, and the gap of 5.9 eV is HSE06's by our DFT code.", "As the Fermi level rises through the gap, the defect's charge goes from +1 to −1. (+1/−1) lies 1.39 eV above the valence-band top and 4.49 eV below the conduction-band bottom. It takes more than one electron at once (negative U), and there the charge 0 lies 0.11 eV higher.", "Counting from the valence-band top, the study from r²SCAN's energies, in the same gap, has (+1/0) at 1.14 eV; (0/−1) at 1.36 eV.", "At a charge of −1, it has 3 O at 1.52 to 1.58 Å, where B had 3 O at 1.37 to 1.41 Å. At a charge of +1, it has 4 O at 1.53 to 1.64 Å, where B had 3 O at 1.37 to 1.41 Å, and lies 0.9 Å off the site, and one O atom has moved 0.8 Å off its site, and two O have formed a bond of 1.54 Å.", "HSE06 often makes so wide a gap too narrow, by a few tenths of an eV or, in the widest, by over 2 eV, so levels may lie further from one edge or both than is given, and one just inside the true gap may be missed."], "on_the_method": {"known_error": "Only two deep acceptors' levels were checked, which were 0.06 and 0.13 eV deeper than measured."}}, "run_times": {"this_property": ["Our DFT code, r²SCAN single point (32 atoms, 3×3×3 k-mesh): 8 s on 4 vCPUs (AMD EPYC).", "Our DFT code, HSE06 single point with band energies (32 atoms, 3×3×3 k-mesh, bands at 2 k-points): 2.4 min on 16 vCPUs (AMD EPYC).", "Our DFT code, r²SCAN single point with band energies (32 atoms, 54 k-points, bands at 4 k-points): 21 s on 4 vCPUs (Intel Xeon 6975P-C).", "Our DFT code, r²SCAN DFPT Γ-point phonons, permittivity and Born charges with their ground state (32 atoms, 3×3×3 k-mesh, further k-points of its own for the field's response): 65 s on 16 vCPUs (AMD EPYC).", "pydefect, finite-size charge corrections, 16 runs: 2 to 3 s each on 4 vCPUs, summing to 39 s.", "Its runs, timed or not, include those on the perfect crystal, and the semilocal search for the defect's structures."]}}